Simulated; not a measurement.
{"formula": "C4H14ClErO9", "space_group": "C2/c", "property": "Bader charges", "method": {"name": "r²SCAN+rVV10, with Bader's analysis of the density", "program": "our DFT code", "known_error": "In our tests on ten compounds of lanthanides with 4f in the core, our DFT code's charge on the lanthanide was 0.03 to 0.08 e higher than VASP's, and no other element's differed by more."}, "notes": ["Sites are numbered by element in the order of the structure's list, and are given only where an element's atoms differ by 0.05 e or more.", "A Bader charge is not an oxidation state: in a salt it's usually smaller, and in an alloy it also counts how the atoms share the space.", "Our own script averages the atoms' charges, and gives any maximum of the density on a bond between two like atoms of a non-metal or metalloid to those atoms.", "The remaining notes are on the crystal's structure and ground state.", "Er is calculated as trivalent, with its 4f electrons held in the core, so their moment and levels are left out. Its PAW file is pslibrary's, regenerated with an added f projector that was set by agreement with VASP.", "The gap in r²SCAN+rVV10 is usually too narrow, but the 4f levels that are left out, above all Pr's and Tb's, can really lie inside a wide gap, and make the real one narrower still."], "values": {"mean_charges_e": {"Er": 2.33, "H": 0.47, "C": 0.85, "O": -1.28, "Cl": -0.74}, "charges_of_unlike_sites_e": {"H1": 0.64, "H2": 0.61, "H3": 0.61, "H4": 0.65, "H5": 0.07, "H6": 0.65, "H7": 0.06, "C1": 1.69, "C2": 0.01, "O1": -1.28, "O2": -1.32, "O3": -1.29, "O4": -1.24, "O5": -1.28}, "mean_basin_volumes_Å3": {"Er": 12.0, "H": 3.2, "C": 6.6, "O": 16.5, "Cl": 32.0}}, "structure": {"cell": {"a": 12.992, "b": 11.396, "c": 7.671, "beta": 109.88}, "sites": [["Er", "4e", 0, 0.0566, 0.25], ["H", "8f", 0.0554, 0.3095, 0.3354], ["H", "8f", 0.0973, 0.4948, 0.4216], ["H", "8f", 0.095, 0.4111, 0.5808], ["H", "8f", 0.1595, 0.1308, 0.5934], ["H", "8f", 0.1711, 0.2905, 0.1001], ["H", "8f", 0.2348, 0.1095, 0.474], ["H", "8f", 0.2303, 0.3193, 0.8201], ["C", "8f", 0.1351, 0.1335, 0.9481], ["C", "8f", 0.2164, 0.2237, 0.0538], ["O", "4e", 0, 0.2592, 0.25], ["O", "8f", 0.0701, 0.0885, 0.0212], ["O", "8f", 0.1319, 0.0967, 0.7915], ["O", "8f", 0.131, 0.4235, 0.4887], ["O", "8f", 0.1603, 0.1322, 0.4661], ["Cl", "4e", 0, 0.6273, 0.25]], "relaxed_in": "r²SCAN+rVV10", "starting_structure": "a measured one from the Crystallography Open Database"}, "ground_state": {"method": "r²SCAN+rVV10", "program": "our DFT code", "energy_above_hull_meV_per_atom": 39, "magnetic_order_without_4f_moments": "none"}, "run_times": {"this_property": ["Our DFT code, r²SCAN+rVV10 single point with Bader charges (58 atoms, 75 k-points): 31 s on 16 vCPUs (AMD EPYC)."]}}